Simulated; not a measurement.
{"formula": "Pt2GaGe", "space_group": "P2_1/m", "property": "optical response and colour of a metal", "method": {"name": "r²SCAN", "program": "dft", "known_error": "In our tests on 21 metals, its reflectance near 633 nm missed the measured one by 4 percentage points in the median, but by 19 to 28 in copper, TiN and AuAl₂, and in an earlier test by 38 in VN."}, "notes": ["The spectrum is that of independent particles, without local fields or spin–orbit coupling. The free electrons' damping isn't calculated, but taken as 0.1 eV. The transitions between bands are smeared by 0.1 eV, and their lifetimes, which would smooth peaks and dips, are left out.", "A reflectance is a flat surface's at normal incidence, and the colour is that of its mirror reflection in daylight. They and ε are means over polarisations. The film is free-standing and has that mean ε, and the sunlight is AM1.5G. The sphere is far smaller than the wavelength, and a value for a range is a mean over photon energy.", "The lowest plasmon is taken as the first energy at which ε₁ rises through zero with an ε₂ under 2, or under 5 if that zero is sharp. The strongest peak of energy loss can lie far higher. Over 8 eV ε₁ often grazes zero, so the plasmon can be many eV wide, and another zero could have counted. Its energy hasn't been tested against measurement."], "values": {"unscreened_plasma_energy_of_free_electrons_eV": 3.97, "least_unscreened_plasma_energy_over_polarisations_eV": 2.72, "polarisation_of_plasmon_and_onset": "in the direction in which the crystal conducts best", "lowest_plasmon_eV": 17.88, "interband_onset_eV": null, "reflectance_percent": {"450 nm": 54, "550 nm": 52, "633 nm": 51, "650 nm": 51}, "permittivity_at_633_nm": {"ε1": 6.6, "ε2": 21}, "interband_ε2": {"0.5 eV": 34, "0.75 eV": 22, "1 eV": 20, "1.25 eV": 21, "1.5 eV": 23, "2 eV": 20, "3 eV": 16, "5 eV": 9.6}, "colour_CIELAB": {"L*": 77, "a*": -1, "b*": -2, "C*": 2}, "sunlight_absorbed_by_an_opaque_piece_percent": 47, "daylight_through_a_10_nm_film_percent": 22, "width_of_hyperbolic_range_eV": 0.0, "absorption_of_a_small_sphere_in_water_um2_per_um3": {"400 to 700 nm": 11, "700 to 1350 nm": 4.3}, "mean_interband_ε2_from_800_to_2500_nm": 23}, "structure": {"cell": {"a": 5.565, "b": 3.694, "c": 6.302, "beta": 90.49}, "sites": [["Pt", "2e", 0.0031, 0.25, 0.198], ["Pt", "2e", 0.5027, 0.25, 0.2977], ["Ga", "2e", 0.1851, 0.25, 0.5807], ["Ge", "2e", 0.6905, 0.25, 0.915]], "relaxed_in": "r²SCAN", "starting_structure": "a guess, made by putting other elements into another crystal's structure, and relaxing or resizing it with learned potentials"}, "ground_state": {"method": "r²SCAN", "program": "dft", "energy_above_hull_meV_per_atom": 0, "magnetic_order": "none"}, "notes_on_the_results": {"notes": ["The free electrons' plasma energy is 3.97 eV (5.5 along b, 3.1 nearly perpendicular to the ab plane and 2.7 at 7° from a). The plasmon is given for light polarised in the direction in which the crystal conducts best. That polarisation's ε₁ first rises through zero at 1.14 eV, but with an ε₂ of 28 that is too damped to count as a plasmon. The lowest zero that is sharp, or has little loss, is the plasmon at 17.88 eV.", "Up to 8 eV, the mean ε₂ of the transitions between bands has a local peak of 23 at 1.6 eV. For light polarised in the direction in which the crystal conducts best, the ε₂ of the transitions between bands is already over 1 at 0.3 eV, the lowest energy that is looked at, so no onset is given. A clear window, in which it stays under 1 just above the plasmon, is looked for only where the plasmon lies under 5 eV.", "At 633 nm, by axis, ε is −2.5 + 27i along b, 7.6 + 20i at 29° from c and 15 + 14i at 28° from a. Depending on the polarisation, the reflectance runs from 42 to 60%, a contrast of 19 points by the unrounded values.", "The absorption of a small sphere of it in water has no strong, clear peak between 0.5 and 5 eV, but rises to 53 μm² per μm³ by 5 eV. The sphere's plasmon needs ε₁ near −3.5 and a small ε₂.", "From 1.70 eV to 4.23 eV, ε₁ is negative for one polarisation and positive for another, and that is the widest of several such stretches. But to count as hyperbolic it has to be larger in size than ε₂ in both, and no such range is 0.05 eV wide. Within that stretch it comes nearest at 3.00 eV, where ε is −4.4 + 14i along b and 10 + 18i nearly perpendicular to the bc plane."]}, "run_times": {"this_property": ["r²SCAN single point with independent-particle optics (8 atoms, 448 k-points, 112-point k-mesh for the optics, 124 bands, k·p interpolation between the k-points): 86 s on 4 vCPUs (AMD EPYC)."]}}